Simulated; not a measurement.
{"formula": "ScCu4Sn", "space_group": "F-43m", "property": "vacancy", "of": {"defect": "Sc vacancy", "charge": 0}, "method": {"name": "r²SCAN supercell, relaxed in a fixed cell", "program": "dft", "known_error": "In 25 pure metals the vacancy's energy was 0.3 eV from the measured one on average and up to 1.1 eV off; no alloy or metallic compound was checked, and of magnetic compounds only two oxides, whose O vacancies were 0.3 and 0.9 eV too high."}, "notes": ["It is in a supercell of 48 atoms that repeats every 10.0 Å.", "In the compound the chemical potential of Sc is at most its element's, and wherever it is lower, the vacancy costs less by as much.", "The values leave out spin–orbit coupling."], "values": {"formation_energy_with_its_atom_put_in_its_element_eV": 0.53, "the_same_with_no_atom_moved_eV": 0.87, "element_as": "hcp Sc (space group P6_3/mmc, ferromagnetic in r²SCAN, unlike the real metal; the moments lower it by about 40 meV per atom)", "change_of_net_moment_muB": 0.0}, "structure": {"cell": {"a": 7.041}, "sites": [["Sc", "4a", 0, 0, 0], ["Cu", "16e", 0.6255, 0.6255, 0.6255], ["Sn", "4c", 0.25, 0.25, 0.25]], "relaxed_in": "r²SCAN", "starting_structure": "a calculated one from the Materials Project"}, "ground_state": {"method": "r²SCAN", "program": "dft", "energy_above_hull_meV_per_atom": 98, "magnetic_order": "none"}, "notes_on_the_results": {"notes": ["Relaxing moves the nearest atoms: 12 Cu by 0.02 Å outwards on average; 4 Sn by 0.27 Å inwards on average.", "A learned potential (PET-OMat) gave DFT its first guess, and found no other low minimum by pushing the atoms around this vacancy."]}, "run_times": {"this_property": ["The learned potential PET-OMat, relaxations of a supercell with a vacancy (47 atoms, 1 defect position): 23 s on 16 vCPUs (Intel Xeon).", "r²SCAN relaxation in a fixed cell, 2 runs (3×3×3 k-mesh, 4 steps): 94 s (47 atoms) and 2.2 min (48 atoms) on 16 vCPUs (Intel Xeon).", "r²SCAN single point, 3 runs (47 atoms): from 86 s (3×3×3 k-mesh, spin-polarised) to 2.5 min (6×6×6 k-mesh) on 16 vCPUs (Intel Xeon), summing to 5.6 min.", "r²SCAN single point, 3 runs: from 5 s (6 atoms, 6×6×6 k-mesh) to 2.0 min (47 atoms, 3×3×3 k-mesh) on 4 vCPUs (Intel Xeon), summing to 2.4 min.", "Together these used 2.8 vCPU-hours.", "Its runs, timed or not, include those on the perfect crystal, but not any shared ones behind its element's energy."]}}